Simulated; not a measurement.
{"formula": "C3H7N3O5", "space_group": "C2/c", "property": "orbital make-up of the electronic states", "method": {"name": "r²SCAN+rVV10, with Löwdin's projections of the states", "program": "our DFT code", "known_error": "In our tests on 61 crystals, our DFT code and VASP agreed within 0.05 eV on a centre and 1 point on a share nine times in ten, but another choice of orbitals often changes a share by 10 to 60% of itself, and typically moves a centre by 0.1 eV, or by 0.3 for an early metal's d and 0.7 for a metal's p."}, "notes": ["Our DFT code projects the states on free atoms' orbitals, made orthogonal by Löwdin's method, and our own script averages over energy, so counts and shares are approximate.", "A shell's centre is the mean energy of the middle 80% of its filled states, over all its element's atoms, and its marks are the means around their 10% and 90% points. Its count includes its share of the bonds, so a formally empty shell has one too.", "Energies are from the valence-band top, and states are counted down to −12 eV. A shell may have gaps between its marks, so its centre is a mean and needn't be a level. Weight in a distant band can pull a mark far out, and the centre too.", "The shares of the highest filled and the lowest empty state are means over any states that are degenerate with them. Those within 0.3 eV can differ, since a flatter band nearby can outweigh that state.", "The rest of the states lies in shells that aren't named, such as most elements' outer s, or in no orbital, as between the atoms.", "The remaining notes are on the crystal's structure and ground state.", "In a crystal of molecules, the gap in r²SCAN+rVV10 was typically 35 to 45% narrower than by G₀W₀ in our tests."], "caution": "Some of these results are doubtful; see the notes after them.", "structure": {"cell": {"a": 11.784, "b": 6.654, "c": 8.442, "beta": 113.85}, "sites": [["C", "4e", 0, -0.0006, 0.25], ["C", "8f", 0.0753, 0.312, 0.3993], ["H", "4e", 0, 0.5607, 0.25], ["H", "8f", 0.1298, 0.0226, 0.4978], ["H", "8f", 0.1895, 0.3075, 0.0858], ["H", "8f", 0.2341, 0.3238, 0.7495], ["O", "4e", 0, 0.8157, 0.25], ["O", "8f", 0.1409, 0.4059, 0.5295], ["O", "8f", 0.1977, 0.1744, 0.1363], ["N", "4e", 0, 0.4068, 0.25], ["N", "8f", 0.0726, 0.1074, 0.3928]], "relaxed_in": "r²SCAN+rVV10", "starting_structure": "a measured one from the Crystallography Open Database"}, "values": {"filled_shells": {"C 2p": {"electrons_per_atom": 1.8, "centre_eV": -6.39, "lower_mark_eV": -10.6, "upper_mark_eV": -4.0}, "H 1s": {"electrons_per_atom": 0.4, "centre_eV": -6.87, "lower_mark_eV": -9.6, "upper_mark_eV": -4.2}, "O 2p": {"electrons_per_atom": 4.8, "centre_eV": -2.67, "lower_mark_eV": -6.7, "upper_mark_eV": -0.3}, "N 2p": {"electrons_per_atom": 4.0, "centre_eV": -5.53, "lower_mark_eV": -10.9, "upper_mark_eV": -0.5}}, "shares_within_0.3_eV_of_the_valence_band_top_percent": {"O 2p": 86, "N 2p": 12, "the rest": 1}, "shares_within_0.3_eV_of_the_conduction_band_bottom_percent": {"C 2p": 55, "O 2p": 25, "N 2p": 14, "H 1s": 1, "the rest": 6}, "shares_of_the_highest_filled_state_percent": {"O 2p": 87, "N 2p": 12, "the rest": 1}, "shares_of_the_lowest_empty_state_percent": {"C 2p": 54, "O 2p": 25, "N 2p": 13, "H 1s": 1, "the rest": 7}}, "ground_state": {"method": "r²SCAN+rVV10", "program": "our DFT code", "energy_above_hull_meV_per_atom": 24, "magnetic_order": "none"}, "notes_on_the_results": {"notes": ["What a shell has below the lowest energy that is counted, as in the 2s bands of N, O and F, is left out, so its count can be short. That limit may run through a band here, so the marks and centres of C 2p and N 2p may depend on it.", "The remaining notes are on the crystal's structure and ground state.", "Its volume ends 5% smaller than in the measured structure from which it began. The calculation leaves out thermal and zero-point expansion."]}, "run_times": {"this_property": ["Our DFT code, r²SCAN+rVV10 single point with density of states (36 atoms, 100 k-points, 847-point k-mesh for the density of states): 50 s on 16 vCPUs (AMD EPYC)."]}}